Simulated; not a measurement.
{"formula": "Ra2AcNbO6", "space_group": "C2/m", "property": "electric field gradients and quadrupole couplings", "method": {"name": "r²SCAN", "program": "dft", "known_error": "In our tests on 74 crystals, 83 quadrupole couplings of various elements lay typically 10% from the measured ones, and within 25% four times in five, though small ones can be far off."}, "notes": ["The gradients are for atoms at rest. Vzz is the tensor's principal value of largest size. A coupling is the size of eQVzz/h, for the isotope's tabulated quadrupole moment Q (Stone, IAEA, INDC(NDS)-0833, 2021). A site's number counts its element's sites in the structure's order.", "We haven't compared a gradient at Ra and Ac with measurement, so the known error doesn't cover it.", "The values leave out spin–orbit coupling.", "The remaining notes are on the crystal's structure and ground state.", "Nearly all the compounds of Ra from which the hull is built are copies of like elements' compounds, so a missing competing phase is likelier than usual.", "In a wide-gap oxide of Ti, V, Nb, Ta, Mo or W, the gap in r²SCAN is typically 0 to 15% below the measured edge of absorption, by our tests.", "With spin–orbit coupling a gap in r²SCAN is usually too narrow, so it needn't be nearer the real one than the gap without."], "caution": "Some of these results are doubtful; see the notes after them.", "values": {"sites": {"Ra": {"Vzz_1e21_V_per_m2": -10.1, "asymmetry": 0.89}, "Ac": {"Vzz_1e21_V_per_m2": -10.8, "asymmetry": 0.67}, "Nb": {"Vzz_1e21_V_per_m2": -0.59, "asymmetry": 0.83, "Vzz_axis": "at 43° to its shortest bond (to O)", "isotope": "93Nb", "quadrupole_coupling_size_MHz": 4.6, "highest_NQR_line_MHz": 0.722}, "O1": {"Vzz_1e21_V_per_m2": -1.42, "asymmetry": 0.69, "isotope": "17O", "quadrupole_coupling_size_MHz": 0.879, "highest_NQR_line_MHz": 0.245}, "O2": {"Vzz_1e21_V_per_m2": -1.46, "asymmetry": 0.24, "isotope": "17O", "quadrupole_coupling_size_MHz": 0.902, "highest_NQR_line_MHz": 0.267}}}, "structure": {"cell": {"a": 10.788, "b": 6.233, "c": 6.314, "beta": 125.14}, "sites": [["Ra", "4i", 0.2476, 0, 0.7422], ["Ac", "2a", 0, 0, 0], ["Nb", "2d", 0, 0.5, 0.5], ["O", "4i", 0.2772, 0, 0.2151], ["O", "8j", 0.0344, 0.2726, 0.3131]], "relaxed_in": "r²SCAN", "starting_structure": "a guess, made by putting other elements into another crystal's structure, with its cell estimated from like compounds, by learned potentials and a fit to DFT's volumes"}, "ground_state": {"method": "r²SCAN", "program": "dft", "energy_above_hull_meV_per_atom": 0, "magnetic_order": "none"}, "notes_on_the_results": {"notes": ["By Löwdin's projections, Nb's d orbitals hold 3.02 electrons, and dxy + dx²−y² − (dxz + dyz)/2 − dz² is −0.01, with z along the axis of Vzz. These counts move charge from anions to cations, so they compare only between sites with like neighbours, and to about 0.03 electron. A positive imbalance makes Vzz more positive, but uneven p orbitals, which aren't counted, often outweigh it.", "Where the asymmetry is near 1, Vzz's sign and axis say little."]}, "run_times": {"this_property": ["r²SCAN single point with electric field gradients (10 atoms, 6×6×6 k-mesh): 16 s on 4 vCPUs (AMD EPYC).", "r²SCAN single point (10 atoms, 6×6×6 k-mesh): 63 s on 4 vCPUs (Intel Xeon).", "Together these used 5.3 vCPU-minutes."]}}